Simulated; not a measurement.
{"formula": "PbSe", "space_group": "Fm-3m", "property": "the gap, split-off energies, and Rashba and valley splittings of an insulator", "method": {"name": "a study of the band edges with spin–orbit coupling, starting from the crystal as relaxed in r²SCAN+rVV10", "program": "dft", "settings": {"functional": "r2SCAN"}, "run_in": "r²SCAN with spin–orbit coupling", "as_run": ["The DFT code calculated the crystal again in r²SCAN with spin–orbit coupling, self-consistently and with no atom moved."], "in_general": "The DFT code finds the band edges self-consistently with spin–orbit coupling, on the ground state's structure. A Rashba or other linear coefficient is half the slope at which the spins' branches part, from where time reversal joins them. In r²SCAN, split-off energies lie typically 5% under the measurements in Carrier and Wei (arXiv:cond-mat/0403409). One giant Rashba splitting matches Sakano's photoemission (arXiv:1205.3005). The gaps are too narrow. The DFT code gives the levels and spins. Our own scripts take their differences and slopes, and take the crystal field out of a split-off energy by Hopfield's model."}, "notes": ["The DFT code calculated the crystal again in r²SCAN with spin–orbit coupling, self-consistently and with no atom moved.", "The crystal has an inversion, which with time reversal keeps every level twofold, so no band's spins are split."], "structure": {"cell": {"a": 6.14}, "sites": [["Pb", "4a", 0, 0, 0], ["Se", "4b", 0.5, 0.5, 0.5]], "relaxed_in": "r²SCAN+rVV10", "starting_structure": "a measured one from the Crystallography Open Database"}, "values": {"band_gap_with_spin–orbit_coupling_in_r²SCAN_in_eV": 0.05, "split-off_energy_of_the_valence_edge_in_r²SCAN_in_eV": null, "spin_splitting_at_the_valence_edge_in_r²SCAN_in_meV": 0, "linear_coefficient_of_the_valence_edge's_spin_splitting_in_r²SCAN_in_eV_Å": 0, "share_of_Rashba's_pattern_in_the_valence_edge's_spins_in_r²SCAN_in_%": 0, "share_of_the_valence_edge's_spins_on_one_axis_in_r²SCAN_in_%": null, "overall_share_of_the_valence_edge's_spins_on_one_axis_in_r²SCAN_in_%": null, "split-off_energy_of_the_conduction_edge_in_r²SCAN_in_eV": null, "spin_splitting_at_the_conduction_edge_in_r²SCAN_in_meV": 0, "linear_coefficient_of_the_conduction_edge's_spin_splitting_in_r²SCAN_in_eV_Å": 0, "share_of_Rashba's_pattern_in_the_conduction_edge's_spins_in_r²SCAN_in_%": 0, "share_of_the_conduction_edge's_spins_on_one_axis_in_r²SCAN_in_%": null, "overall_share_of_the_conduction_edge's_spins_on_one_axis_in_r²SCAN_in_%": null, "valley_splitting_of_the_valence_edge_in_r²SCAN_in_meV": 0}, "notes_on_the_results": {"notes": ["Band gap with the coupling: 0.05 eV, direct, at L, against 0.60 eV without it.", "Without the coupling, neither edge is a threefold level that lies clear of the other bands, so no split-off energy is given."]}, "run_times": {"this_calculation": ["r²SCAN single point, 2 runs (2 atoms): 1 s (6×6×6 k-mesh) and 2 s (9×9×9 k-mesh) on 4 vCPUs (Intel Xeon).", "r²SCAN single point with band energies, 2 runs (2 atoms, 7×7×7 k-mesh): 2 s (bands at 73 k-points) and 2 s (bands at 3 k-points) on 4 vCPUs (Intel Xeon).", "r²SCAN+SOC single point with band energies (2 atoms, 6×6×6 k-mesh, with a search for the band edges over many further k-points): 9 s on 4 vCPUs (Intel Xeon).", "Together these used 64 vCPU-seconds."]}}